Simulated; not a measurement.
{"formula": "Ru2Al3", "space_group": "I4/mmm", "property": "core-level shift in X-ray photoemission", "of": {"line": "Ru 3d", "reference": "ruthenium, in space group 194"}, "method": {"name": "r²SCAN without spin–orbit coupling, with a core electron lifted to the Fermi level on one atom in a supercell of 45 atoms, and the valence electrons relaxed (ΔSCF). Our own script subtracts the reference crystal's result", "program": "VASP 6.6.1", "known_error": "In our tests on 43 lines of metals it missed the measured shifts by 0.3 eV on average, and Pd's and Pt's in intermetallics were about 0.6 too high."}, "notes": ["A positive shift is a higher binding energy than the reference's. The initial-state part is from the level's depth in the ground state, and the screening part is positive where the hole is screened less well than in the reference. Satellites, vibrations and surfaces are left out.", "The level's depth is from the crystal's own cell, and the screening part from two runs of the supercell with the same settings, with the hole and without. There the hole's atom is a species of its own, and the others may have softer PAW files.", "The reference was calculated at its measured structure."], "values": {"binding_energy_from_the_fermi_level_eV": 279.15, "binding_energy_shift_eV": -0.85, "initial_state_part_eV": -1.22, "screening_part_eV": 0.38, "counted_from": "the Fermi level", "reference_counted_from": "the Fermi level"}, "structure": {"cell": {"a": 3.076, "c": 14.285}, "sites": [["Ru", "4e", 0, 0, 0.3942], ["Al", "2a", 0, 0, 0], ["Al", "4e", 0, 0, 0.1938]], "relaxed_in": "r²SCAN", "starting_structure": "a calculated one from the Materials Project"}, "ground_state": {"method": "r²SCAN", "program": "our DFT code", "energy_above_hull_meV_per_atom": 0, "magnetic_order": "none"}, "run_times": {"this_property": ["VASP, r²SCAN ground state with its core levels, 2 runs: 35 s (2 atoms, 9,216 k-points) and 39 s (5 atoms, 1,600 k-points) on 16 vCPUs (AMD EPYC).", "VASP, r²SCAN ΔSCF core-level binding energy from a ground state and a core-hole run, 2 runs: 6.5 min (45 atoms, 75 k-points) and 7.2 min (36 atoms, 4×4×4 k-mesh) on 16 vCPUs (AMD EPYC).", "Together these used 4.0 vCPU-hours.", "Its runs, timed or not, include those on its reference."]}}